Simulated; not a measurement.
{"formula": "FrMg4Bi2Sb", "space_group": "P4/mmm", "property": "effective masses", "method": {"name": "r²SCAN+rVV10 without spin–orbit coupling or phonons, as the bare bands' conductivity masses, averaged over each edge's carriers at 300 K", "program": "The DFT code and BoltzTraP2 26.3.1"}, "notes": ["A carrier's mass is the harmonic mean over directions.", "The distance to the next band is the least at one k-point, among the states within 0.1 eV of the edge.", "Spin–orbit coupling on its heavy atoms can change the masses markedly.", "Spin–orbit coupling splits a degenerate valence top, and can make the holes' density-of-states mass lighter.", "The remaining notes are on the crystal's structure and ground state.", "Nearly all the compounds of Fr from which the hull is built are copies of like elements' compounds, so a missing competing phase is likelier than usual.", "The ground state's two gaps alone don't show whether spin–orbit coupling has inverted the bands.", "Without spin–orbit coupling, the gap in r²SCAN+rVV10 of a compound of Pb, Bi or Po can be far wider than the real one, as it is in PbTe and Bi₂Te₃.", "With spin–orbit coupling a gap in r²SCAN+rVV10 is usually too narrow, unless the bands are inverted, so it needn't be nearer the real one than the gap without."], "caution": "Some of these results are doubtful; see the notes after them.", "values": {"electron_mass_mₑ": 0.34, "electron_masses_by_direction_mₑ": {"in the ab plane": 0.28, "along c": 0.58}, "electron_density_of_states_mass_mₑ": 0.47, "effective_density_of_conduction_states_at_300_K_per_cm3": 8.1e+18, "conduction_bottom_at": "M", "distance_to_the_next_conduction_band_eV": 0.0, "hole_mass_mₑ": 0.93, "hole_masses_by_direction_mₑ": {"in the ab plane": 0.78, "along c": 1.6}, "hole_density_of_states_mass_mₑ": 2.6, "effective_density_of_valence_states_at_300_K_per_cm3": 1e+20, "valence_top_at": "Γ", "distance_to_the_next_valence_band_eV": 0.0}, "structure": {"cell": {"a": 4.766, "c": 11.587}, "sites": [["Fr", "1a", 0, 0, 0], ["Mg", "4i", 0, 0.5, 0.3434], ["Bi", "2h", 0.5, 0.5, 0.2037], ["Sb", "1b", 0, 0, 0.5]], "relaxed_in": "r²SCAN+rVV10", "starting_structure": "a guess, made by putting other elements into another crystal's structure, with its cell estimated from like compounds, by learned potentials and a fit to DFT's volumes"}, "ground_state": {"method": "r²SCAN+rVV10", "program": "dft", "energy_above_hull_meV_per_atom": 0, "magnetic_order": "none"}, "notes_on_the_results": {"notes": ["Two bands meet at the valence top, to within 5 meV.", "HSE06 puts the conduction bottom at Γ, so the electrons' masses may differ from these."], "on_the_method": {"known_error": "Spin–orbit coupling takes much of this crystal's gap, so these masses can be far off, which our tests don't cover."}}, "run_times": {"this_property": ["r²SCAN+rVV10 single point with band energies, 2 runs (8 atoms, 32 k-points): 10 s (bands at 30 k-points) and 22 s (bands at 1 k-point) on 4 vCPUs.", "r²SCAN+rVV10 single point with band energies, 5 runs (8 atoms, 32 k-points): from 15 s (bands at 129 k-points) to 43 s (bands at 320 k-points) on 16 vCPUs (Intel Xeon), summing to 2.0 min.", "BoltzTraP2, band interpolation and Boltzmann transport (8 atoms, 6 bands, 627 irreducible k-points): 10 s on 4 vCPUs (AMD EPYC).", "Together these used 35 vCPU-minutes."]}}